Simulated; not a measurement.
{"formula": "Sr3W5N12", "space_group": "Ia-3d", "property": "Bader charges", "method": {"name": "r²SCAN, with Bader's analysis of the density", "program": "our DFT code", "known_error": "In our tests on over 100 crystals, our DFT code's and VASP's mean charges of an element differed by 0.01 e in the median, and by about 0.3 e at most, in perchlorates, where our DFT code's match a calculation with all the electrons."}, "notes": ["Sites are numbered by element in the order of the structure's list, and are given only where an element's atoms differ by 0.05 e or more.", "A Bader charge is not an oxidation state: in a salt it's usually smaller, and in an alloy it also counts how the atoms share the space.", "Our own script averages the atoms' charges, and gives any maximum of the density on a bond between two like atoms of a non-metal or metalloid to those atoms.", "The values leave out spin–orbit coupling.", "The remaining notes are on the crystal's structure and ground state.", "The gap in r²SCAN is typically 20 to 30% too narrow, by our tests."], "structure": {"cell": {"a": 13.057}, "sites": [["Sr", "24c", 0.125, 0, 0.25], ["W", "16a", 0, 0, 0], ["W", "24d", 0.375, 0, 0.25], ["N", "96h", 0.0372, 0.0412, 0.645]], "relaxed_in": "r²SCAN", "starting_structure": "a calculated one from the Open Quantum Materials Database"}, "values": {"mean_charges_e": {"Sr": 1.55, "W": 2.58, "N": -1.46}, "charges_of_unlike_sites_e": {"W1": 2.76, "W2": 2.46}, "mean_basin_volumes_Å3": {"Sr": 16.1, "W": 11.2, "N": 14.5}}, "ground_state": {"method": "r²SCAN", "program": "our DFT code", "energy_above_hull_meV_per_atom": 6, "magnetic_order": "none"}, "run_times": {"this_property": ["Our DFT code, r²SCAN single point with Bader charges (80 atoms, 32 k-points): 50 s on 16 vCPUs (AMD EPYC)."]}}